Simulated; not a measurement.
{"formula": "La3Co3In", "space_group": "Cmcm", "property": "electric field gradients and quadrupole couplings", "method": {"name": "r²SCAN", "program": "dft", "known_error": "In our tests on 74 crystals, none a known magnet or with a U, 83 quadrupole couplings lay typically 10% from the measured ones, but small ones can be far off, and in four salts with nearly degenerate d orbitals Fe's Mössbauer splittings were mostly 1.6 to 3 times too large."}, "notes": ["The gradients are for atoms at rest. Vzz is the tensor's principal value of largest size. A coupling is the size of eQVzz/h, for the isotope's tabulated quadrupole moment Q (Stone, IAEA, INDC(NDS)-0833, 2021). A site's number counts its element's sites in the structure's order.", "Spin–orbit coupling is left out, which can move the gradients at and beside In. In our tests it moved some heavy elements' by next to nothing, and Bi's in Bi₂Se₃ by over half.", "The gradients are those of the magnetic state, whose order, uneven filling of the orbitals or slight distortion can give a site a gradient or an asymmetry that the structure's symmetry forbids. Where it makes a site's atoms differ, the largest is given. An NQR line leaves out the hyperfine field of that order, which would split it.", "The remaining notes are on the crystal's structure and ground state.", "r²SCAN puts the magnetic metals Cr, Fe and Co too low in energy beside many of their compounds, so one that has been made can seem unstable, most of all where that element is among its competing phases.", "r²SCAN can give a metal moments that are too large, or that the real one lacks, and can choose the wrong order."], "caution": "Some of these results are doubtful; see the notes after them.", "values": {"sites": {"La1": {"Vzz_1e21_V_per_m2": 6.12, "asymmetry": 0.85, "isotope": "139La", "quadrupole_coupling_size_MHz": 30.5, "highest_NQR_line_MHz": 6.03}, "La2": {"Vzz_1e21_V_per_m2": 11.9, "asymmetry": 0.27, "isotope": "139La", "quadrupole_coupling_size_MHz": 59.5, "highest_NQR_line_MHz": 12.7}, "Co1": {"Vzz_1e21_V_per_m2": -1.36, "asymmetry": 0.41, "isotope": "59Co", "quadrupole_coupling_size_MHz": 13.8, "highest_NQR_line_MHz": 2.91}, "Co2": {"Vzz_1e21_V_per_m2": 2.07, "asymmetry": 0.94, "isotope": "59Co", "quadrupole_coupling_size_MHz": 21.1, "highest_NQR_line_MHz": 4.08}, "In": {"Vzz_1e21_V_per_m2": 4.12, "asymmetry": 0.73, "Vzz_axis": "at 87° to its shortest bond (to Co)", "isotope": "115In", "quadrupole_coupling_size_MHz": 76.8, "highest_NQR_line_MHz": 12.2}}}, "structure": {"cell": {"a": 4.406, "b": 10.717, "c": 13.719}, "sites": [["La", "4c", 0, 0.001, 0.25], ["La", "8f", 0, 0.289, 0.1032], ["Co", "4c", 0, 0.686, 0.25], ["Co", "8f", 0, 0.4134, 0.6053], ["In", "4a", 0, 0, 0]], "relaxed_in": "r²SCAN", "starting_structure": "a guess, made by putting other elements into a known structure and scaling its cell"}, "ground_state": {"method": "r²SCAN", "program": "dft", "energy_above_hull_meV_per_atom": 142, "magnetic_order": "antiferromagnetic"}, "notes_on_the_results": {"notes": ["By Löwdin's projections, In's p orbital along the axis of Vzz holds 0.80 electrons, and the two across it 0.85 each on average. These counts move charge from anions to cations, so they compare only between sites with like neighbours, and to about 0.03 electron. In our tests an imbalance of under 0.2 electron followed the gradient poorly.", "At La1, La2, Co1 and Co2, a coarser mesh of k-points may change the gradient by up to a quarter, or by 0.04 × 10²¹ V/m² where it is small.", "Where the asymmetry is near 1, Vzz's sign and axis say little."]}, "run_times": {"this_property": ["r²SCAN single point with electric field gradients, 2 runs (28 atoms, spin-polarised): 69 s (84 k-points) and 1.8 min (162 k-points) on 16 vCPUs (AMD EPYC).", "r²SCAN single point (28 atoms, 144 k-points, spin-polarised): 3.2 min on 16 vCPUs (Intel Xeon).", "Together these used 98 vCPU-minutes."]}}